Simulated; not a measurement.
{"formula": "YCu2AlGe", "space_group": "I4mm", "property": "electric field gradients and quadrupole couplings", "method": {"name": "r²SCAN", "program": "dft", "known_error": "In our tests on 74 crystals, 83 quadrupole couplings of various elements lay typically 10% from the measured ones, and within 25% four times in five, though small ones can be far off."}, "notes": ["The gradients are for atoms at rest. Vzz is the tensor's principal value of largest size. A coupling is the size of eQVzz/h, for the isotope's tabulated quadrupole moment Q (Stone, IAEA, INDC(NDS)-0833, 2021)."], "caution": "Some of these results are doubtful; see the notes after them.", "values": {"sites": {"Y": {"Vzz_1e21_V_per_m2": 1.97, "asymmetry": 0.0}, "Cu": {"Vzz_1e21_V_per_m2": 1.74, "asymmetry": 0.06, "Vzz_axis": "at right angles to c", "isotope": "63Cu", "quadrupole_coupling_size_MHz": 9.25, "highest_NQR_line_MHz": 4.63}, "Al": {"Vzz_1e21_V_per_m2": 0.52, "asymmetry": 0.0, "isotope": "27Al", "quadrupole_coupling_size_MHz": 1.84, "highest_NQR_line_MHz": 0.551}, "Ge": {"Vzz_1e21_V_per_m2": 3.83, "asymmetry": 0.0, "isotope": "73Ge", "quadrupole_coupling_size_MHz": 18.2, "highest_NQR_line_MHz": 3.03}}}, "structure": {"cell": {"a": 4.071, "c": 10.191}, "sites": [["Y", "2a", 0, 0, 0], ["Cu", "4b", 0, 0.5, 0.2462], ["Al", "2a", 0, 0, 0.3733], ["Ge", "2a", 0, 0, 0.6166]], "relaxed_in": "r²SCAN", "starting_structure": "a calculated one from the Open Quantum Materials Database"}, "ground_state": {"method": "r²SCAN", "program": "dft", "energy_above_hull_meV_per_atom": 74, "magnetic_order": "none"}, "notes_on_the_results": {"notes": ["Among the atoms of Cu, Vzz lies along 2 different directions.", "By Löwdin's projections, Cu's d orbitals hold 9.71 electrons, and dxy + dx²−y² − (dxz + dyz)/2 − dz² is −0.01, with z along the axis of Vzz. These counts move charge from anions to cations, so they compare only between sites with like neighbours, and to about 0.03 electron. A positive imbalance makes Vzz more positive, but uneven p orbitals, which aren't counted, often outweigh it.", "At Y, Al and Ge, a coarser mesh of k-points may change the gradient by up to a quarter, or by 0.04 × 10²¹ V/m² where it is small."]}, "run_times": {"this_property": ["r²SCAN single point with electric field gradients, 2 runs (5 atoms): 27 s (2,304 k-points) and 43 s (4,608 k-points) on 4 vCPUs (AMD EPYC).", "r²SCAN single point (5 atoms, 1,125 k-points): 18 s on 4 vCPUs (AMD EPYC).", "Together these used 5.9 vCPU-minutes."]}}